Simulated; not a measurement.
{"formula": "YPS", "space_group": "Pnma", "property": "self-trapping of a carrier as a small polaron", "of": {"carrier": "electron"}, "method": {"name": "r²SCAN supercell at one k-point, searched from several distortions in PBEsol, with the carrier's self-interaction avoided by taking its energy from an orbital of the distorted, neutral cell and its forces from a run with a twentieth of it, and corrected for the cell's size", "program": "VASP 6.6.1, with our DFT code for the permittivities, and pydefect 0.10.1 for the correction", "known_error": "In 34 cases in oxides and halides, of which only three were free holes, it agreed with measurement on whether a carrier traps itself."}, "notes": ["A starting distortion around a single atom was calculated for Y, and for no other element.", "Only a few of the crystal's bonds and sites were distorted, so a trap elsewhere isn't ruled out."], "structure": {"cell": {"a": 5.378, "b": 5.335, "c": 16.744}, "sites": [["Y", "4c", 0.0124, 0.25, 0.147], ["Y", "4c", 0.4855, 0.25, 0.8619], ["P", "8d", 0.2043, 0.5386, 0.9972], ["S", "4c", 0.0089, 0.25, 0.3162], ["S", "4c", 0.4867, 0.25, 0.6888]], "relaxed_in": "r²SCAN", "starting_structure": "a calculated one from the Materials Project"}, "values": {"trapping_energy_eV": 0.0}, "ground_state": {"method": "r²SCAN", "program": "our DFT code", "energy_above_hull_meV_per_atom": 0, "magnetic_order": "none"}, "notes_on_the_results": {"notes": ["The supercell has 96 atoms, and its images lie 10.8 Å apart. In that cell, at one mean-value k-point, away from Γ, VASP relaxed three starting distortions with PBEsol, in which none bound the electron, and then the likeliest of them with r²SCAN. In r²SCAN, at that k-point, the undistorted cell's lowest empty orbital is 58% on P and 38% on Y, counting only what lies within spheres about the atoms, which would miss much of it if it is s-like.", "No self-trapped electron was found. Held on and around one P (one with 2 P and 4 Y neighbours), it costs 0.52 eV more than a free electron at the conduction-band bottom, and is on the verge of spreading out. So the trapping energy is given as 0. A large polaron, wider than the cell, isn't ruled out.", "The remaining notes are on the crystal's structure and ground state.", "At its size, the gap in r²SCAN is typically 20 to 40% too narrow, by our tests, and can be under half the real one."]}, "run_times": {"this_property": ["Our DFT code, r²SCAN single point (24 atoms, 18 k-points): 8 s on 4 vCPUs (AMD EPYC 9R45).", "Our DFT code, r²SCAN DFPT permittivity and Born charges with their ground state (24 atoms, 18 k-points): 3.3 min on 16 vCPUs (Intel Xeon).", "Our DFT code, r²SCAN DFPT Γ-point phonons with their ground state (24 atoms, 18 k-points): 28 min on 16 vCPUs (Intel Xeon).", "pydefect, finite-size charge corrections, 3 runs: 3 to 8 s each on 4 vCPUs (AMD EPYC), summing to 15 s."]}}